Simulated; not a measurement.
{"formula": "SrBiO2Br", "space_group": "Cmcm", "property": "point defect", "of": {"defect": "Sr on Bi's site"}, "method": {"name": "r²SCAN supercell at one k-point, searched from several starting structures in PBEsol, relaxed in VASP, given its energies by single points in our DFT code, corrected for its size, and set against HSE06's band edges", "program": "VASP 6.6.1 for the supercells' structures, with our DFT code for their energies, our DFT code for the band edges and the permittivity, and pydefect 0.10.1 for the correction", "known_error": "This sort of defect wasn't checked systematically, but donors' levels deeper than 0.1 eV were 0.4 eV from measured ones on average, and anion vacancies' 0.6 eV, and localised holes were up to 0.8 eV too deep; formation energies were 0.5 eV off for Schottky and Frenkel pairs, nearly all in halides, and a like calculation of neutral oxygen vacancies was 0.8 eV off. All those tests but the oxygen vacancies' had VASP's energies for the supercells, and not our DFT code's. The cells weren't relaxed again in our DFT code, which would usually change the energies only slightly. A capture's relaxation and emission peak are more sensitive to that."}, "notes": ["Charges from +1 to −1 were calculated, in a supercell of 60 atoms whose images lie 11.3 Å apart. There, at one mean-value k-point, away from Γ, VASP relaxed nine defect structures with PBEsol, and then, with r²SCAN, the best at each charge that the defect held. A relaxation stops, often at its first step in the second functional, once it is predicted to gain under 4 meV more in the first or 8 meV in the second, and that gain is counted. One that runs out of steps may have up to 50 meV left. The size correction (after Kumagai and Oba) uses a static permittivity of 9.1 to 16.6 by axis.", "Only the nearest neighbours are listed, so longer bonds may be left out. In such a compound of Bi, HSE06's gap may be too wide as well as too narrow, and the levels' depths err with it. The edges' error also passes into the formation energies of charged states, and of those with a shallow or localised carrier.", "The remaining notes are on the crystal's structure and ground state.", "With spin–orbit coupling a gap in r²SCAN is usually too narrow, so it needn't be nearer the real one than the gap without."], "caution": "Some of these results are doubtful; see the notes after them.", "structure": {"cell": {"a": 5.8, "b": 12.925, "c": 5.674}, "sites": [["Sr", "4c", 0, 0.1029, 0.25], ["Bi", "4c", 0, 0.4217, 0.25], ["O", "8e", 0.268, 0, 0], ["Br", "4c", 0, 0.7555, 0.25]], "relaxed_in": "r²SCAN", "starting_structure": "a measured one from the Crystallography Open Database"}, "values": {"host_band_gap_eV": 4.25, "stable_charges": [0, -1], "further_charges_may_be_stable": true, "transition_levels": [{"charges": "0/-1", "above_valence_band_eV": 1.04, "below_conduction_band_eV": 3.22, "kind": "hole localised at the defect"}], "formation_energy_with_fermi_level_at_valence_band_top_eV": {"+1": null, "0": 0.89, "-1": 1.92}, "formation_energy_with_fermi_level_in_mid_gap_eV": -0.21, "growth_for_these_energies": {"favours_the_defect": "most", "chemical_potentials_from_elements_at_0_K_eV": {"Sr": -4.85, "Bi": -2.17}, "in_equilibrium_with": ["O₂ gas at 1000 K and 1 bar", "solid Sr₃BiO₃Br₃ (structure by analogy)", "solid SrO from the Materials Project"]}, "opposite_growth": {"chemical_potentials_from_elements_at_0_K_eV": {"Sr": -4.71, "Bi": 0.0}, "in_equilibrium_with": ["elemental Bi", "solid BiOBr from the Materials Project", "solid Bi₄O₅Br₂ from the Materials Project"], "adds_to_formation_energy_eV": 2.03}, "unpaired_electrons": {"0": 1, "-1": 0}, "capture_of_a_carrier": {"charge_before": 0, "captures": "electron", "zero_phonon_line_eV": 3.22, "relaxation_energy_eV": 1.31, "mean_phonon_energy_meV": 42, "huang_rhys_factor": 30.9, "classical_barrier_to_nonradiative_capture_eV": 0.7, "emission_peak_if_radiative_eV": 1.91, "emission_width_at_300_K_eV": 0.68}}, "ground_state": {"method": "r²SCAN", "program": "our DFT code", "energy_above_hull_meV_per_atom": 0, "magnetic_order": "none"}, "notes_on_the_results": {"notes": ["Aligned by the mean electrostatic potential, HSE06's valence-band top lies 0.45 eV below r²SCAN's, and its conduction-band bottom 0.17 eV above r²SCAN's, whose gap is 3.63 eV with the supercell's settings. These values leave out spin–orbit coupling, which narrows the ground state's gap by 0.23 eV. Unless it is said below, a deep level stays put while those edges move, so its depth changes by that edge's shift.", "The formation energies and levels are from single points in our DFT code with r²SCAN, at the same k-point, on the structures that VASP relaxed: the perfect cell's and the defect's at charges of +1, 0 and −1, and also as the trapped hole distorts it. The elements' energies are our DFT code's too, as the chemical potentials are. The structures, the spins, the orbitals that decide which states count and the relaxation that follows a capture are VASP's. So are r²SCAN's own gap and band edges above, and the energy by which the perfect crystal traps a carrier, which therefore compares only roughly with the energies here.", "At the level (0/−1) the hole is localised on a pair of O that were 2.85 Å apart. Its energy is taken from the orbital that it empties, in the distorted cell with that orbital filled, since r²SCAN would spread it out, and moves with the valence-band top from r²SCAN to HSE06. It isn't known whether the defect can turn positive, since no starting structure put a second hole into the first one's distortion.", "At a charge of −1, it has 4 O at 2.40 Å and 1 Br at 3.40 Å, where Bi had 4 O at 2.20 Å. At a charge of 0 the defect has the localised hole. It is shared by two O, which close from 2.85 to 2.44 Å and hold 45% of its orbital each.", "At a charge of +1 it or the atoms near it can rearrange, but the best such structure that was found didn't come out stable: it has 4 O at 2.37 to 2.43 Å and 3 Br at 3.18 to 3.25 Å, where Bi had 4 O at 2.20 Å, and lies 0.5 Å off the site, and two O have formed a bond of 1.54 Å.", "At a charge of 0 the defect can capture an electron from the conduction-band bottom, which frees 3.22 eV. The atoms then move, by 4.5 amu^½ Å in mass-weighted distance, and give 1.31 eV to phonons, so the emission peaks at 1.91 eV. Of that relaxation, 0.29 eV is the correction for the cell's size, mostly for the ions' polarisation beyond it. The motion and its forces are only those within the cell. By the forces that set off that motion, the phonons' mean energy is 42 meV, and so the Huang–Rhys factor is 31. That makes the band 0.55 eV wide at half its height in the cold, and 0.68 eV at 300 K. The two states' parabolas cross 0.70 eV up, which is the classical barrier to capture without light. Any error in HSE06's gap passes into these energies. Stiff modes rule the phonons' mean energy, so the Huang–Rhys factor is a lower bound. The electron is taken from its band's edge, though by this method it first traps itself in this crystal, by 0.17 eV, which would lower the zero-phonon line by as much. In our tests in GaN, this method's emission peaks were 0.15 to 0.9 eV too low.", "By this method a hole also traps itself in the perfect crystal, by perhaps 0.29 eV, so no more than the rest of its depth binds it to the defect.", "Br₂ and O₂ are taken as no richer than at 1000 K and 1 bar, and all else is at 0 K. With the Fermi level less than 2.33 eV below the conduction-band bottom its energy is below zero, so it would form until it had pushed the Fermi level back.", "With two or more holes, this defect may have a lower structure than the search found, since two O atoms can then bond, and not every pair was tried. So the values that this is likeliest to change aren't given, and the others are for the structures that were found.", "The remaining notes are on the crystal's structure and ground state.", "Without spin–orbit coupling, a wide gap in r²SCAN of an oxide of Bi is typically within about 10% of the measured edge of absorption."]}, "run_times": {"this_property": ["Our DFT code, r²SCAN single point, 6 runs: from 7 s (10 atoms, 48 k-points) to 42 s (60 atoms, 1 k-point, spin-polarised) on 4 vCPUs, summing to 2.5 min.", "Our DFT code, HSE06 single point with band energies (10 atoms, 36 k-points, bands at 2 k-points): 43 s on 16 vCPUs (Intel Xeon).", "Our DFT code, r²SCAN single point with band energies (10 atoms, 90 k-points, bands at 4 k-points): 9 s on 4 vCPUs (Intel Xeon).", "Our DFT code, r²SCAN DFPT Γ-point phonons, permittivity and Born charges with their ground state (10 atoms, 48 k-points, further k-points of its own for the field's response): 22 s on 16 vCPUs (AMD EPYC).", "pydefect, finite-size charge corrections, 16 runs: 1 to 4 s each on 4 vCPUs (AMD EPYC), summing to 38 s.", "Our DFT code, r²SCAN single point with band energies (10 atoms, 90 k-points, bands at 16 k-points): 11 s on 4 vCPUs (Intel Xeon).", "Its runs, timed or not, include those on the perfect crystal, and any on an element, but not those behind its hull of competing phases."]}}